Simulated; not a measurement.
{"formula": "Ca3Y5Se8", "space_group": "R-3m", "property": "plasma frequency and Fermi velocity", "method": {"name": "r²SCAN", "program": "The DFT code and BoltzTraP2 26.3.1", "known_error": "In our tests on 28 metals, its plasma frequencies missed the measured ones by 13% in the median and were mostly too high, most of all in the magnets Fe and FeSn, at 1.7 and 2.6 times the measured."}, "notes": ["BoltzTraP2 interpolated the bands from 8672 irreducible k-points. The sums over the Fermi surface are at 300 K, without spin–orbit coupling. The plasma frequency is Drude's, unscreened. All electrons are taken to have one mean free path λ, which isn't calculated. Correlations that make electrons heavier are left out."], "structure": {"cell": {"a": 8.192, "c": 20.218}, "sites": [["Ca", "9d", 0.5, 0, 0.5], ["Y", "3a", 0, 0, 0], ["Y", "3b", 0, 0, 0.5], ["Y", "9e", 0.5, 0, 0], ["Se", "6c", 0, 0, 0.2512], ["Se", "18h", 0.1662, 0.8338, 0.5838]], "relaxed_in": "r²SCAN", "starting_structure": "a calculated one from the Alexandria database"}, "values": {"plasma_frequency_eV": 4.13, "rms_fermi_velocity_1e5_m_per_s": 6.5, "resistivity_times_mean_free_path_1e-16_ohm_m2": 19.9, "lowest_plasma_frequency_eV": 3.83, "highest_plasma_frequency_eV": 4.28, "resistivity_times_mean_free_path_along_best_axis_1e-16_ohm_m2": 18.7, "resistivity_times_mean_free_path_along_worst_axis_1e-16_ohm_m2": 22.8}, "ground_state": {"method": "r²SCAN", "program": "dft", "energy_above_hull_meV_per_atom": 17, "magnetic_order": "none"}, "notes_on_the_results": {"notes": ["The plasma frequency is 4.28 eV in the ab plane and 3.83 along c, with a root mean square of 4.13. On their own k-mesh, these sums have 0.38 states per eV and atom at the Fermi level.", "The resistivity times λ is 18.7 × 10⁻¹⁶ Ω m² in the ab plane and 22.8 along c, with a harmonic mean of 19.9."]}, "run_times": {"this_property": ["r²SCAN single point with band energies, 19 runs (16 atoms, 5×5×5 k-mesh): from 15 s (bands at 32 k-points) to 2.2 min (bands at 1,445 k-points) on 16 vCPUs (AMD EPYC), summing to 22 min.", "BoltzTraP2, band interpolation and Boltzmann transport, 6 runs (16 atoms, 7 bands): from 4 s (32 irreducible k-points) to 76 s (3,009 irreducible k-points) on 4 vCPUs (AMD EPYC), summing to 1.7 min.", "BoltzTraP2, band interpolation and Boltzmann transport (16 atoms, 7 bands, 8,672 irreducible k-points): 4.5 min on 32 vCPUs (Intel Xeon).", "Together these used 8.3 vCPU-hours."]}}